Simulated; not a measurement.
{"formula": "Sr2RhCu3As4", "space_group": "P-4m2", "property": "electric field gradients and quadrupole couplings", "method": {"name": "r²SCAN", "program": "dft", "known_error": "In our tests on 74 crystals, 83 quadrupole couplings of various elements lay typically 10% from the measured ones, and within 25% four times in five, though small ones can be far off."}, "notes": ["The gradients are for atoms at rest. Vzz is the tensor's principal value of largest size. A coupling is the size of eQVzz/h, for the isotope's tabulated quadrupole moment Q (Stone, IAEA, INDC(NDS)-0833, 2021). A site's number counts its element's sites in the structure's order."], "caution": "Some of these results are doubtful; see the notes after them.", "structure": {"cell": {"a": 4.366, "c": 9.809}, "sites": [["Sr", "2g", 0, 0.5, 0.2512], ["Rh", "1a", 0, 0, 0], ["Cu", "1b", 0.5, 0.5, 0], ["Cu", "2g", 0, 0.5, 0.6216], ["As", "1c", 0.5, 0.5, 0.5], ["As", "1d", 0, 0, 0.5], ["As", "2g", 0, 0.5, 0.8738]], "relaxed_in": "r²SCAN", "starting_structure": "a calculated one from the Alexandria database"}, "values": {"sites": {"Sr": {"Vzz_1e21_V_per_m2": 0.88, "asymmetry": 0.01, "isotope": "87Sr", "quadrupole_coupling_size_MHz": 6.49, "highest_NQR_line_MHz": 1.08}, "Rh": {"Vzz_1e21_V_per_m2": 2.84, "asymmetry": 0.0}, "Cu1": {"Vzz_1e21_V_per_m2": 1.48, "asymmetry": 0.0, "Vzz_axis": "along c", "isotope": "63Cu", "quadrupole_coupling_size_MHz": 7.86, "highest_NQR_line_MHz": 3.93}, "Cu2": {"Vzz_1e21_V_per_m2": 0.37, "asymmetry": 0.75, "Vzz_axis": "at right angles to c", "isotope": "63Cu", "quadrupole_coupling_size_MHz": 1.98, "highest_NQR_line_MHz": 1.08}, "As1": {"Vzz_1e21_V_per_m2": -18.7, "asymmetry": 0.0, "isotope": "75As", "quadrupole_coupling_size_MHz": 140, "highest_NQR_line_MHz": 70.2}, "As2": {"Vzz_1e21_V_per_m2": -16.7, "asymmetry": 0.0, "isotope": "75As", "quadrupole_coupling_size_MHz": 125, "highest_NQR_line_MHz": 62.7}, "As3": {"Vzz_1e21_V_per_m2": 1.14, "asymmetry": 0.77, "isotope": "75As", "quadrupole_coupling_size_MHz": 8.59, "highest_NQR_line_MHz": 4.7}}}, "ground_state": {"method": "r²SCAN", "program": "dft", "energy_above_hull_meV_per_atom": 115, "magnetic_order": "none"}, "notes_on_the_results": {"notes": ["By Löwdin's projections, Cu1's d orbitals hold 9.73 electrons, and dxy + dx²−y² − (dxz + dyz)/2 − dz² is +0.01, with z along the axis of Vzz; Cu2's d orbitals hold 9.70 electrons, and dxy + dx²−y² − (dxz + dyz)/2 − dz² is +0.01, with z along the axis of Vzz. These counts move charge from anions to cations, so they compare only between sites with like neighbours, and to about 0.03 electron. A positive imbalance makes Vzz more positive, but uneven p orbitals, which aren't counted, often outweigh it.", "At Sr, Rh, As1, As2 and As3, a coarser mesh of k-points may change the gradient by up to a quarter, or by 0.04 × 10²¹ V/m² where it is small."]}, "run_times": {"this_property": ["r²SCAN single point with electric field gradients (10 atoms, 2,028 k-points): 27 s on 16 vCPUs (AMD EPYC).", "r²SCAN single point with electric field gradients (10 atoms, 968 k-points): 86 s on 4 vCPUs (Intel Xeon).", "r²SCAN single point (10 atoms, 486 k-points): 66 s on 4 vCPUs (Intel Xeon).", "Together these used 17 vCPU-minutes."]}}